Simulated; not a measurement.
{"formula": "MgGa2Se4", "space_group": "I-42m", "property": "electric field gradients and quadrupole couplings", "method": {"name": "r²SCAN+rVV10", "program": "dft", "known_error": "In our tests on 74 crystals, 83 quadrupole couplings of various elements lay typically 10% from the measured ones, and within 25% four times in five, though small ones can be far off."}, "notes": ["The gradients are for atoms at rest. Vzz is the tensor's principal value of largest size. A coupling is the size of eQVzz/h, for the isotope's tabulated quadrupole moment Q (Stone, IAEA, INDC(NDS)-0833, 2021).", "The remaining notes are on the crystal's structure and ground state.", "The gap in r²SCAN+rVV10 is typically 20 to 30% too narrow, by our tests."], "caution": "The crystal's structure or ground state is in some doubt; see the notes after the results.", "structure": {"cell": {"a": 5.457, "c": 11.683}, "sites": [["Mg", "2a", 0, 0, 0], ["Ga", "4d", 0, 0.5, 0.25], ["Se", "8i", 0.2281, 0.2281, 0.375]], "relaxed_in": "r²SCAN+rVV10", "starting_structure": "a calculated one from the Alexandria database"}, "values": {"sites": {"Mg": {"Vzz_1e21_V_per_m2": -0.53, "asymmetry": 0.0, "isotope": "25Mg", "quadrupole_coupling_size_MHz": 2.55, "highest_NQR_line_MHz": 0.764}, "Ga": {"Vzz_1e21_V_per_m2": 0.166, "asymmetry": 0.0, "Vzz_axis": "along c", "isotope": "69Ga", "quadrupole_coupling_size_MHz": 0.685, "highest_NQR_line_MHz": 0.343}, "Se": {"Vzz_1e21_V_per_m2": -24.5, "asymmetry": 0.63}}}, "ground_state": {"method": "r²SCAN+rVV10", "program": "dft", "energy_above_hull_meV_per_atom": 17, "magnetic_order": "none"}, "notes_on_the_results": {"notes": ["By Löwdin's projections, Ga's p orbital along the axis of Vzz holds 0.58 electrons, and the two across it 0.58 each on average. These counts move charge from anions to cations, so they compare only between sites with like neighbours, and to about 0.03 electron. In our tests an imbalance of under 0.2 electron followed the gradient poorly.", "The remaining notes are on the crystal's structure and ground state.", "The crystal lies 17 meV per atom above another structure of this formula, one built by analogy with a form of ZnGa₂Se₄, in space group I-4."]}, "run_times": {"this_property": ["r²SCAN+rVV10 single point with electric field gradients (7 atoms, 245 k-points): 16 s on 4 vCPUs (AMD EPYC).", "r²SCAN+rVV10 single point (7 atoms, 245 k-points): 19 s on 4 vCPUs (AMD EPYC).", "Together these used 2.3 vCPU-minutes."]}}